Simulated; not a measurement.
{"formula": "KTbHgBr6", "space_group": "P-31c", "property": "refractive index and optical absorption", "method": {"name": "r²SCAN+rVV10 by independent particles, moved to HSE06's gap, without excitons, local fields, phonons or spin–orbit coupling", "program": "our DFT code", "known_error": "We have no test with 4f electrons held in the core, and in our tests on 54 other crystals with direct gaps over 1.2 eV, it missed the refractive index measured below the gap by 3% on average."}, "notes": ["If p, d or f levels of Hg form a band edge, spin–orbit coupling mixes them, which can brighten a weak or forbidden transition, though not one that parity forbids, and can shrink the spread between polarisations. The 4f electrons of Tb are held in the core, so every transition from or to them is missing, and the real crystal can absorb light below these onsets.", "The onsets share the error of HSE06's gap. In our tests on six semiconductors with 4f electrons in the core, HSE06's gap was narrower than the measured one, mostly an edge of absorption, by 0.35 eV on average and by up to 0.6.", "The remaining notes are on the crystal's structure and ground state.", "Tb is calculated as trivalent, with its 4f electrons held in the core, so their moment and levels are left out. Its PAW file is pslibrary's, regenerated with an added f projector that was set by agreement with VASP.", "The gap in r²SCAN+rVV10 is usually too narrow, but the 4f levels that are left out, above all Pr's and Tb's, can really lie inside a wide gap, and make the real one narrower still.", "The ground state's values with spin–orbit coupling are our DFT code's without it, plus the changes that VASP finds in r²SCAN, since our DFT code can't add it with our PAW files that hold 4f electrons in the core."], "caution": "Some of these results are doubtful; see the notes after them.", "structure": {"cell": {"a": 7.224, "c": 13.821}, "sites": [["K", "2b", 0, 0, 0], ["Tb", "2c", "1/3", "2/3", 0.25], ["Hg", "2d", "2/3", "1/3", 0.25], ["Br", "12i", 0.0012, 0.37, 0.1316]], "relaxed_in": "r²SCAN+rVV10", "starting_structure": "a calculated one from the Alexandria database"}, "values": {"refractive_index_at_long_wavelengths": 1.88, "electronic_permittivity": 3.54, "refractive_index_at_589_nm": 1.95, "refractive_index_at_589_nm_by_polarisation": {"across c": 1.96, "along c": 1.91}, "birefringence_at_long_wavelengths": 0.034, "birefringence_at_589_nm": 0.047, "abbe_number": 18, "onset_of_direct_absorption_at_1_per_μm_eV": 3.51, "onset_above_band_gap_eV": 0.05, "onset_of_direct_absorption_at_10_per_μm_eV": 4.06, "direct_absorption_at_589_nm_per_μm": 0, "efficiency_of_an_ideal_solar_cell_0.5_μm_thick_by_direct_absorption_percent": 1.2}, "ground_state": {"method": "r²SCAN+rVV10", "program": "our DFT code", "energy_above_hull_meV_per_atom": 48, "magnetic_order_without_4f_moments": "none"}, "notes_on_the_results": {"notes": ["Every transition is moved up by 0.71 eV, which makes the least direct gap 3.46 eV, as in HSE06. That is also its band gap.", "The transition across r²SCAN+rVV10's least direct gap, at Γ, is weak: its Kane energy 2|p|²/m is 0.34 eV, as a mean over polarisations (0.51 across c and 0.00 along c). That is summed over the 4 transitions within about 0.03 eV of the lowest. The first transition at that point whose mean Kane energy is 1 eV or more lies 0.52 eV higher.", "Some polarisation reaches 1 per μm at 3.49 eV, and at 3.78 eV all of them do, a spread of 0.29 eV. By axis, it is first reached at 3.49 eV across c and 3.78 eV along c.", "Up to 10 eV, the mean ε₂, smoothed by 0.1 eV, has peaks of 3.1 at 4.5 eV, 4.3 at 5.9 eV and 6.4 at 8.2 eV.", "Spin–orbit coupling, which is left out, narrows the least direct gap by an estimated 0.09 eV, and may move the onsets by as much."]}, "run_times": {"this_property": ["Our DFT code, HSE06 single point with band energies (18 atoms, 32 k-points, bands at 2 k-points): 65 s on 32 vCPUs (AMD EPYC).", "Our DFT code, r²SCAN+rVV10 single point with independent-particle optics (18 atoms, 32 k-points, 199 bands, k·p interpolation between the k-points): 53 s on 4 vCPUs (AMD EPYC).", "Our DFT code, r²SCAN+rVV10 single point with independent-particle optics (18 atoms, 32 k-points, 1 k-point for the optics, 53 empty bands): 23 s on 4 vCPUs (AMD EPYC).", "Together these used 40 vCPU-minutes."]}}